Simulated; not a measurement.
{"formula": "HgCd3Te4", "space_group": "P-43m", "property": "phonon-limited carrier mobility", "of": {"carriers": "holes"}, "method": {"name": "An attempt at the iterated Boltzmann equation with all phonons and electron–phonon matrix elements in PBEsol at the structure given, dipoles and quadrupoles included, on bands that our own script fitted to HSE06's, with spin–orbit coupling in the bands but not in the permittivities", "program": "ABINIT 10.8.3, and our DFT code for HSE06's bands"}, "notes": ["The mobility is the ordered model's. Order can split the bands' edges, and scattering by disorder is left out, so the disordered alloy's may be several times lower.", "The remaining notes are on the crystal's structure and ground state.", "The ground state's two gaps alone don't show whether spin–orbit coupling has inverted the bands.", "Without spin–orbit coupling, a narrow gap in r²SCAN+rVV10 of a compound of Sb, Te, Hg or Tl can be too wide as well as too narrow.", "With spin–orbit coupling a gap in r²SCAN+rVV10 is usually too narrow, unless the bands are inverted, so it needn't be nearer the real one than the gap without."], "caution": "Some of these results are doubtful; see the notes after them.", "structure": {"cell": {"a": 6.519}, "sites": [["Hg", "1a", 0, 0, 0], ["Cd", "3c", 0, 0.5, 0.5], ["Te", "4e", 0.2506, 0.2506, 0.2506]], "relaxed_in": "r²SCAN+rVV10", "starting_structure": "an ordered model of a disordered alloy, made by putting other elements into a structure from the Materials Project or the Crystallography Open Database and relaxing it with the learned potential PET-OMat"}, "values": {"drift_mobility_300K_cm2_per_V_s": null}, "ground_state": {"method": "r²SCAN+rVV10", "program": "our DFT code", "energy_above_hull_meV_per_atom": 4, "magnetic_order": "none"}, "notes_on_the_results": {"notes": ["No value is given, since with spin–orbit coupling, PBEsol leaves only 0.00 eV between the valence and conduction states at the band edge, and may even have them in the wrong order.", "The run's numbers follow all the same, and may be far off. Its mobility at 300 K came out at 140 cm²/(V s).", "The holes lie in one valley at Γ.", "Averaged over the holes at 300 K, their conductivity mass is 0.45 mₑ and their density-of-states mass 0.73 mₑ. The mobility and that conductivity mass imply that they lose their momentum every 36 fs.", "With PBEsol's gap widened by 0.82 eV, and without spin–orbit coupling, the electronic permittivity is 8.1 and the static one 12.1. The difference between their inverses, 0.041, and the polar phonons' energy set how strongly those of long wavelength scatter. The highest phonon has 20 meV. At shorter wavelengths the scattering keeps more of PBEsol's own screening.", "With a third as many wavevectors for the carriers, the mobility is 8% lower."], "on_the_method": {"known_error": "It leaves out defects, dopants, polarons and two-phonon scattering, and our tests, in which ten mobilities came out 0.7 to 3.2 times those measured, had no run that failed a check, as this one did."}}, "run_times": {"this_property": ["ABINIT, PBEsol search for band valleys with its ground state (8 atoms, bands with spin–orbit coupling): 33 min on 32 vCPUs (Intel Xeon).", "ABINIT, PBEsol DFPT electron–phonon coupling with its ground state and iterative Boltzmann mobilities (8 atoms, 3×3×3 q-mesh, k-meshes up to 36×36×36 near the band edge, bands with spin–orbit coupling): 2.7 h on 60 vCPUs (AMD EPYC)."]}}